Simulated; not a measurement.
{"formula": "Ba3Pd2Sb3", "space_group": "Cmcm", "property": "Mössbauer parameters", "of": {"nucleus": "121Sb"}, "method": {"name": "r²SCAN+rVV10", "program": "dft", "known_error": "In our tests its isomer shifts missed 16 measured ones by 0.5 mm/s on average, and its quadrupole couplings missed 83 measured ones of various elements, three of them Sb's, by 10% in the median."}, "notes": ["The parameters are for atoms at rest. Velocities are for the γ ray of 37.13 keV. The coupling is eQVzz, for the ground level's tabulated quadrupole moment Q of −543 mb (Stone, IAEA, INDC(NDS)-0833, 2021). A site's number counts its element's sites in the structure's order.", "The isomer shift is against InSb, from the density at the nucleus by a straight line that is fitted to the measured shifts of 16 sites. In our tests that line put InSb itself at +0.47 mm/s, and not at zero. How well it ranks similar crystals hasn't been tested.", "Spin–orbit coupling is left out, which can move the gradients at and beside Sb. In our tests it moved some heavy elements' by next to nothing, and Bi's in Bi₂Se₃ by over half.", "Where the asymmetry is near 1, the signs and Vzz's axis say little."], "caution": "The crystal's structure or ground state is in some doubt; see the notes after the results.", "values": {"sites": {"Sb1": {"isomer_shift_mm_per_s": 1.01, "quadrupole_coupling_mm_per_s": -5.95, "Vzz_1e21_V_per_m2": 13.6, "asymmetry": 0.91, "Vzz_axis": "along c"}, "Sb2": {"isomer_shift_mm_per_s": 0.47, "quadrupole_coupling_mm_per_s": -8.82, "Vzz_1e21_V_per_m2": 20.1, "asymmetry": 0.96, "Vzz_axis": "at 79° to its shortest bond (to Pd)"}}, "mean_isomer_shift_mm_per_s": 0.65}, "structure": {"cell": {"a": 4.717, "b": 12.525, "c": 16.478}, "sites": [["Ba", "4c", 0, 0.1416, 0.25], ["Ba", "8f", 0, 0.4276, 0.1043], ["Pd", "8f", 0, 0.2758, 0.5978], ["Sb", "4c", 0, 0.8385, 0.25], ["Sb", "8f", 0, 0.1526, 0.0408]], "relaxed_in": "r²SCAN+rVV10", "starting_structure": "a calculated one from the Alexandria database"}, "ground_state": {"method": "r²SCAN+rVV10", "program": "dft", "energy_above_hull_meV_per_atom": 69, "magnetic_order": "none"}, "notes_on_the_results": {"notes": ["By Löwdin's projections, Sb1's valence shell holds 1.51 s and 3.80 p electrons, of which the p orbital along the axis of Vzz holds 1.19 electrons, and the two across it 1.30 each on average; Sb2's valence shell holds 1.55 s and 3.54 p electrons, of which the p orbital along the axis of Vzz holds 1.07 electrons, and the two across it 1.24 each on average. These counts move charge from anions to cations, so they compare only between sites with like neighbours, and to about 0.03 electron. In our tests an imbalance of under 0.2 electron followed the gradient poorly. In a few test crystals an s electron was worth about −19 mm/s of shift, and a p electron +1.", "The remaining notes are on the crystal's structure and ground state.", "Another structure of this formula, one from Alexandria in space group Cmcm too but with its atoms arranged differently, lies 49 meV per atom below the crystal."]}, "run_times": {"this_property": ["r²SCAN+rVV10 single point with electric field gradients, 2 runs (16 atoms): 30 s (192 k-points) and 65 s (450 k-points) on 16 vCPUs (Intel Xeon).", "r²SCAN+rVV10 single point (16 atoms, 192 k-points): 41 s on 16 vCPUs (Intel Xeon).", "Together these used 36 vCPU-minutes."]}}